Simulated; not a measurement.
{"formula": "IrBr3", "space_group": "C2/m", "property": "Seebeck coefficient against doping and temperature", "of": {"carriers": "holes"}, "method": {"name": "Boltzmann equation at a constant relaxation time, on r²SCAN's bands with spin–orbit coupling and without rVV10", "program": "The DFT code and BoltzTraP2 26.3.1", "known_error": "In our only tests with gaps over 1 eV in r²SCAN, on three oxides and TiCoSb, whose gaps reach 2.2 eV, it fell short of all 14 measured coefficients, typically by a third."}, "notes": ["BoltzTraP2 interpolated the bands from 260 k-points that symmetry leaves distinct, and misses further points near the edges by about 1 meV.", "Each mass is that of one parabolic band with as many holes and the same conductivity or Seebeck coefficient.", "The values without an axis are for grains of all orientations side by side. In so low a symmetry the axes are the conductivity's principal ones, which are found anew at each doping and temperature.", "While one sign of carrier conducts, the coefficient depends on how the relaxation time changes with energy, and not on its length. The second set of values has scattering in proportion to the density of states, which in doped crystals missed measurements by more, nearly always falling short, and sometimes had the wrong sign.", "Doping only moves the Fermi level in the static crystal's bands, which is crude at 10²¹ per cm³. Phonon drag and polarons are left out, and whether the crystal can be so doped or so heated isn't calculated.", "The remaining notes are on the crystal's structure and ground state.", "In our tests on compounds of Rh, Ir, Pd, Pt or Au with oxygen or a halogen, the gap in r²SCAN+rVV10 was typically 30 to 50% narrower than HSE06's, which may itself be too wide."], "caution": "Some of these results are doubtful; see the notes after them.", "structure": {"cell": {"a": 6.35, "b": 11.003, "c": 6.318, "beta": 108.43}, "sites": [["Ir", "4g", 0, 0.1666, 0], ["Br", "4i", 0.2229, 0, 0.2334], ["Br", "8j", 0.2473, 0.3252, 0.2315]], "relaxed_in": "r²SCAN+rVV10", "starting_structure": "a calculated one from the Materials Project"}, "values": {"net_doping_per_cm3": [1e+18, 1e+19, 1e+20, 1e+21], "seebeck_coefficient_microvolt_per_K": {"300 K": [708, 510, 316, 139], "600 K": [773, 575, 376, 178], "900 K": [796, 599, 401, 200]}, "seebeck_coefficient_with_scattering_by_density_of_states_microvolt_per_K": {"300 K": [590, 393, 206, 80], "600 K": [716, 518, 322, 143], "900 K": [768, 572, 374, 183]}, "seebeck_coefficient_by_axis_microvolt_per_K": {"best conducting": {"300 K": [702, 504, 312, 140], "600 K": [775, 576, 378, 181], "900 K": [798, 602, 403, 203]}, "second": {"300 K": [714, 516, 322, 139], "600 K": [771, 572, 374, 174], "900 K": [792, 594, 396, 194]}, "third": {"300 K": [711, 513, 318, 136], "600 K": [776, 578, 380, 183], "900 K": [796, 609, 411, 212]}}, "conductivity_over_relaxation_time_1e18_per_ohm_m_s": {"300 K": [0.011, 0.11, 1.1, 9.3], "600 K": [0.0075, 0.075, 0.74, 6.7], "900 K": [0.0055, 0.055, 0.55, 5.0]}, "conductivity_over_relaxation_time_by_axis_1e18_per_ohm_m_s": {"best conducting": {"300 K": [0.016, 0.16, 1.5, 13], "600 K": [0.011, 0.11, 1.1, 9.5], "900 K": [0.0079, 0.079, 0.78, 7.2]}, "second": {"300 K": [0.014, 0.14, 1.4, 12], "600 K": [0.0098, 0.098, 0.97, 8.7], "900 K": [0.0071, 0.071, 0.7, 6.3]}, "third": {"300 K": [0.003, 0.03, 0.29, 2.5], "600 K": [0.0021, 0.021, 0.2, 1.8], "900 K": [0.0016, 0.016, 0.15, 1.4]}}, "undoped_seebeck_coefficient_microvolt_per_K": {"900 K": -206}, "undoped_seebeck_coefficient_with_scattering_by_density_of_states_microvolt_per_K": {"900 K": -260}, "undoped_seebeck_coefficient_by_axis_microvolt_per_K": {"best conducting": {"900 K": -188}, "second": {"900 K": -704}, "third": {"900 K": 358}}, "undoped_conductivity_over_relaxation_time_1e18_per_ohm_m_s": {"900 K": 0.00037}, "undoped_conductivity_over_relaxation_time_by_axis_1e18_per_ohm_m_s": {"best conducting": {"900 K": 0.00047}, "second": {"900 K": 0.00035}, "third": {"900 K": 0.00029}}, "undoped_carriers_of_each_sign_per_cm3": {"900 K": 2.8e+16}, "fermi_level_below_the_valence_band_top_eV": {"300 K": [-0.14, -0.08, -0.02, 0.06], "600 K": [-0.35, -0.23, -0.11, 0.02], "900 K": [-0.58, -0.4, -0.22, -0.03]}, "conductivity_mass_in_electron_masses": {"300 K": [2.6, 2.6, 2.6, 3.0], "600 K": [3.8, 3.8, 3.8, 4.2], "900 K": [5.1, 5.1, 5.2, 5.7]}, "seebeck_mass_in_electron_masses": {"300 K": [5.3, 5.3, 5.4, 5.5], "600 K": [4.4, 4.4, 4.3, 4.0], "900 K": [3.5, 3.5, 3.5, 3.2]}, "highest_power_factor_over_relaxation_time_1e10_W_per_m_K2_s": {"300 K": 19, "600 K": 21, "900 K": 20}, "doping_at_that_power_factor_per_cm3": {"300 K": 7e+20, "600 K": 9e+20, "900 K": 1e+21}, "seebeck_coefficient_at_that_power_factor_microvolt_per_K": {"300 K": 168, "600 K": 191, "900 K": 200}, "gap_of_these_bands_eV": 1.71}, "ground_state": {"method": "r²SCAN+rVV10", "program": "dft", "energy_above_hull_meV_per_atom": 0, "magnetic_order": "none"}, "notes_on_the_results": {"notes": ["The bands have a gap of 1.71 eV, against a gap of 1.76 eV without spin–orbit coupling.", "Within 0.3 eV of their top, the valence bands have maxima at the zone-boundary point k = (0, 1, 0) (one valley), at the zone-boundary point k = (0.5, 0.5, 0) (2 valleys, 0.04 eV lower), at a point near k = (0.65, 0.01, −0.27) (2 valleys, 0.25 eV lower) and at a point near k = (0.33, 0, 0.18) (2 valleys, 0.25 eV lower). Here k is in the reciprocal axes of the conventional cell. Valleys with a barrier of under 15 meV between them count as one.", "The undoped values hang on the gap, and the coefficient above all on the assumption that electrons and holes have the same relaxation time. At 900 K they hold only for a perfect crystal, since a real one's defects can outnumber so few carriers. At 900 K the coefficient can be tens of μV/K off, since the sums count no state over 18 kT from the Fermi level. At 300 and 600 K the gap is too wide for the sums to give them.", "The highest power factor is sought among the dopings of 10¹⁷ to 10²¹ per cm³ that give the coefficient the carriers' own sign, and leave the Fermi level within 0.5 eV of the gap. At 900 K it is still rising at one of those limits."]}, "run_times": {"this_property": ["r²SCAN single point, 2 runs (8 atoms): 8 s (45 k-points) and 12 s (192 k-points) on 4 vCPUs (AMD EPYC).", "r²SCAN single point with band energies, 3 runs (8 atoms, 45 k-points): from 7 s (bands at 33 k-points) to 14 s (bands at 119 k-points) on 4 vCPUs (AMD EPYC), summing to 28 s.", "r²SCAN+SOC single point with band energies, 3 runs (8 atoms, 45 k-points): from 7 s (bands at 19 k-points) to 25 s (bands at 213 k-points) on 16 vCPUs (AMD EPYC), summing to 46 s.", "BoltzTraP2, band interpolation and Boltzmann transport (8 atoms, 9 bands, 260 irreducible k-points): 4 s on 4 vCPUs (Intel Xeon).", "BoltzTraP2, band interpolation and search for valleys (8 atoms, 9 bands, 260 irreducible k-points): 2 s on 4 vCPUs (Intel Xeon).", "Together these used 16 vCPU-minutes."]}}